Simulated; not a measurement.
{"formula": "MnPd5Cu6", "space_group": "Immm", "property": "electric field gradients and quadrupole couplings", "method": {"name": "r²SCAN", "program": "our DFT code", "known_error": "In our tests on 74 crystals, none a known magnet or with a U, 83 quadrupole couplings lay typically 10% from the measured ones, but small ones can be far off, and in four salts with nearly degenerate d orbitals Fe's Mössbauer splittings were mostly 1.6 to 3 times too large."}, "notes": ["The gradients are for atoms at rest. Vzz is the tensor's principal value of largest size. A coupling is the size of eQVzz/h, for the isotope's tabulated quadrupole moment Q (Stone, IAEA, INDC(NDS)-0833, 2021). A site's number counts its element's sites in the structure's order.", "The gradients are those of the magnetic state, whose order, uneven filling of the orbitals or slight distortion can give a site a gradient or an asymmetry that the structure's symmetry forbids. Where it makes a site's atoms differ, the largest is given. An NQR line leaves out the hyperfine field of that order, which would split it.", "The remaining notes are on the crystal's structure and ground state.", "r²SCAN can give a metal moments that are too large, or that the real one lacks, and can choose the wrong order."], "caution": "Some of these results are doubtful; see the notes after them.", "structure": {"cell": {"a": 3.945, "b": 6.823, "c": 11.833}, "sites": [["Mn", "2a", 0, 0, 0], ["Pd", "2d", 0.5, 0, 0.5], ["Pd", "4i", 0, 0, 0.3305], ["Pd", "4j", 0.5, 0, 0.1591], ["Cu", "4h", 0, 0.2423, 0.5], ["Cu", "8l", 0, 0.2537, 0.1677]], "relaxed_in": "r²SCAN", "starting_structure": "a calculated one from the Alexandria database"}, "values": {"sites": {"Mn": {"Vzz_1e21_V_per_m2": 2.88, "asymmetry": 0.32, "isotope": "55Mn", "quadrupole_coupling_size_MHz": 23.0, "highest_NQR_line_MHz": 6.76}, "Pd1": {"Vzz_1e21_V_per_m2": 3.39, "asymmetry": 0.08, "isotope": "105Pd", "quadrupole_coupling_size_MHz": 54.2, "highest_NQR_line_MHz": 16.2}, "Pd2": {"Vzz_1e21_V_per_m2": 2.6, "asymmetry": 0.33, "isotope": "105Pd", "quadrupole_coupling_size_MHz": 41.4, "highest_NQR_line_MHz": 12.2}, "Pd3": {"Vzz_1e21_V_per_m2": 0.54, "asymmetry": 0.94, "isotope": "105Pd", "quadrupole_coupling_size_MHz": 8.59, "highest_NQR_line_MHz": 2.29}, "Cu1": {"Vzz_1e21_V_per_m2": 2.01, "asymmetry": 0.22, "Vzz_axis": "along a", "isotope": "63Cu", "quadrupole_coupling_size_MHz": 10.7, "highest_NQR_line_MHz": 5.39}, "Cu2": {"Vzz_1e21_V_per_m2": 1.89, "asymmetry": 0.12, "Vzz_axis": "at 69° to its shortest bond (to Pd)", "isotope": "63Cu", "quadrupole_coupling_size_MHz": 10.0, "highest_NQR_line_MHz": 5.04}}}, "ground_state": {"method": "r²SCAN", "program": "our DFT code", "energy_above_hull_meV_per_atom": 44, "magnetic_order": "antiferromagnetic"}, "notes_on_the_results": {"notes": ["By Löwdin's projections, Cu1's d orbitals hold 9.77 electrons, and dxy + dx²−y² − (dxz + dyz)/2 − dz² is 0.00, with z along the axis of Vzz; Cu2's d orbitals hold 9.77 electrons, and dxy + dx²−y² − (dxz + dyz)/2 − dz² is +0.01, with z along the axis of Vzz. These counts move charge from anions to cations, so they compare only between sites with like neighbours, and to about 0.03 electron. A positive imbalance makes Vzz more positive, but uneven p orbitals, which aren't counted, often outweigh it.", "The gradient at Pd1, Pd2 and Pd3 is what is left of large parts that cancel. In our repeats of gradients over 0.3 × 10²¹ V/m² that passed our other checks, our DFT code's and VASP's sizes differed by over a quarter at 3 of 36 sites of Pd and 12 of 55 of Pt.", "At Mn, Pd1, Pd2 and Pd3, a coarser mesh of k-points may change the gradient by up to a quarter, or by 0.04 × 10²¹ V/m² where it is small.", "Where the asymmetry is near 1, Vzz's sign and axis say little."]}, "run_times": {"this_property": ["Our DFT code, r²SCAN single point with electric field gradients, 2 runs (24 atoms, spin-polarised): 49 s (270 k-points) and 88 s (576 k-points) on 16 vCPUs (AMD EPYC).", "Our DFT code, r²SCAN single point (24 atoms, 270 k-points, spin-polarised): 63 s on 16 vCPUs (AMD EPYC).", "Together these used 53 vCPU-minutes."]}}